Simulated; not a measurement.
{"formula": "TlSr2IO6", "space_group": "R3", "property": "refractive index and optical absorption", "method": {"name": "r²SCAN by independent particles, moved to HSE06's gap, without excitons, local fields, phonons or spin–orbit coupling", "program": "dft", "known_error": "In our tests on 54 crystals with direct gaps over 1.2 eV, it missed the refractive index measured below the gap by 3% on average, while Abbe numbers were about a quarter too high, and absorption near the edge was often only half the measured."}, "notes": ["If p, d or f levels of Tl and I form a band edge, spin–orbit coupling mixes them, which can shrink the spread between polarisations.", "The onsets share the error of HSE06's gap. In our tests on 150 semiconductors to which it gave 1 to 4 eV, HSE06 missed the measured gap by 0.3 eV on average, and was up to about 1 eV too narrow in ionic ones.", "In our tests on five halides of Tl or Pb, HSE06's gap with the coupling was 0.4 to 1.0 eV narrower than the measured one.", "Coordinates of k are in the reciprocal axes of the conventional cell.", "The remaining notes are on the crystal's structure and ground state.", "The gap in r²SCAN is typically 20 to 30% too narrow, by our tests."], "caution": "Some of these results are doubtful; see the notes after them.", "values": {"refractive_index_at_long_wavelengths": 1.93, "electronic_permittivity": 3.72, "refractive_index_at_589_nm": 1.99, "refractive_index_at_589_nm_by_polarisation": {"across c": 2.0, "along c": 1.97}, "birefringence_at_long_wavelengths": 0.025, "birefringence_at_589_nm": 0.025, "abbe_number": 20, "onset_of_direct_absorption_at_1_per_μm_eV": 3.84, "onset_above_band_gap_eV": 0.17, "onset_of_direct_absorption_at_10_per_μm_eV": 3.95, "direct_absorption_at_589_nm_per_μm": 0, "efficiency_of_an_ideal_solar_cell_0.5_μm_thick_by_direct_absorption_percent": 0.2}, "structure": {"cell": {"a": 6.052, "c": 16.185}, "sites": [["Tl", "3a", 0, 0, 0], ["Sr", "3a", 0, 0, 0.2184], ["Sr", "3a", 0, 0, 0.7397], ["I", "3a", 0, 0, 0.5336], ["O", "9b", 0.0746, 0.4026, 0.1377], ["O", "9b", 0.0874, 0.6731, 0.2732]], "relaxed_in": "r²SCAN", "starting_structure": "a calculated one from the Alexandria database"}, "ground_state": {"method": "r²SCAN", "program": "dft", "energy_above_hull_meV_per_atom": 96, "magnetic_order": "none"}, "notes_on_the_results": {"notes": ["Every transition is moved up by 0.80 eV, which makes the least direct gap 3.84 eV, as in HSE06. The band gap in HSE06 is 3.67 eV, and without phonons nothing is absorbed between the two.", "The transition across r²SCAN's least direct gap, at the zone-boundary point k = (0, 0, 1.5), is allowed: its Kane energy 2|p|²/m is 1.07 eV, as a mean over polarisations (0.00 across c and 3.2 along c).", "Some polarisation reaches 1 per μm at 3.84 eV, and at 3.92 eV all of them do, a spread of 0.08 eV. By axis, it is first reached at 3.92 eV across c and 3.84 eV along c.", "Up to 11 eV, the mean ε₂, smoothed by 0.1 eV, has 5 peaks, of which the lowest in energy and the most prominent are 3.7 at 4.1 eV, 4.5 at 5.6 eV, 2.4 at 7.0 eV and 5.1 at 10.0 eV.", "Spin–orbit coupling, which is left out, narrows the least direct gap by 0.06 eV, and may move the onsets by as much."]}, "run_times": {"this_property": ["HSE06 single point with band energies (10 atoms, 4×4×4 k-mesh, bands at 1 k-point): 27 s on 16 vCPUs (Intel Xeon).", "r²SCAN single point with independent-particle optics (10 atoms, 100 k-points, 88 bands, k·p interpolation between the k-points): 46 s on 4 vCPUs (Intel Xeon).", "r²SCAN single point with independent-particle optics (10 atoms, 100 k-points, 1 k-point for the optics, 28 empty bands): 19 s on 4 vCPUs (Intel Xeon).", "Together these used 12 vCPU-minutes."]}}